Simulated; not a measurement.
{"subject": "Diffusion of one Ga adatom on Ir(100)", "series": ["Adatoms on Ir(100), in which the adatom changes", "Ga adatoms on metals' fcc (100) faces, in which the substrate's metal changes"], "substrate": "The cell has Ir₈₀ and one adatom, in 10.84 × 10.84 Å at 90°, and is 23.2 Å high. It was cut from the fcc crystal (a = 3.834 Å in r²SCAN+rVV10), with close-packed rows along x, and its lowest 32 atoms are held. The clean slab was relaxed in each semilocal method, also from one random shake, which found nothing lower by over 0.02 eV. No other reconstruction was tried, whatever the real face does.", "method": {"r²SCAN+rVV10": "Plane-wave PAW in the DFT code, with a cutoff of 570 eV (the middle of a smooth one), 3 × 3 k-points centred on Γ, Gaussian smearing of 0.15 eV extrapolated to zero, and a dipole correction. Sites and saddles were run without spin, unless a test of each found a lower magnetic state. Each site and saddle is converged to 0.03 eV/Å on DFT's own forces, and each saddle's DFT curvature along its path is negative or nearly zero, unless a doubt says otherwise. Forces had an SCF tolerance of 1e-6 eV an atom, which is looser than the default. Each energy had the default, and the program's search for lower electronic states.", "PBEsol": "Converged in the same way at its own lattice constant (-0.1%), with a cutoff of 420 eV. Its points began at r²SCAN+rVV10's, and it had no search of its own for other sites or paths.", "RPBE": "Converged in the same way at its own lattice constant (+1.4%), with a cutoff of 420 eV. Its points began at r²SCAN+rVV10's, and it had no search of its own for other sites or paths.", "search": "The learned potential PET-MAD-S v1.6.0 and then PET-OMAD-S v1.0.0, corrected to this case's 15 r²SCAN+rVV10 points, proposed the structures. From 5 unlike places it found 1 site and traced 1 path between sites, and 2 exchanges with one surface atom, of which DFT followed the lowest if it came within about 0.6 eV of the hops. Every energy here is DFT's, but which sites a saddle joins, and the stability of each point in other directions, rest on that corrected potential.", "left_out": "The energies have no zero-point or thermal part, and no spin–orbit coupling. The cell is neutral, and the surface has no defects but those named."}, "known_errors": ["Against 87 measured barriers on flat faces, mostly of metals, r²SCAN+rVV10's median error is 26% (0.08 eV), more often too high than too low, which misses our mark of 20%. Between cases that share an adatom or a substrate and differ by over 0.1 eV, it has the right order in 169 of 186 pairs, with a mean error of 47% of the mean difference. The measurements have errors too, and those of different laboratories sometimes differ severalfold. On the 67 that all three have, the median errors are 25% in r²SCAN+rVV10, 26% in PBEsol and 19% in RPBE.", "Against 26 measured adsorption energies of metal atoms, nearly all on metals, r²SCAN+rVV10's median error is 26% (0.53 eV; always guessing the measured median gives 15%), and it binds too strongly in 21. That misses our mark of 10%.", "A harder search from other starts, begun on another potential, was made for 24 random cases of this sort. It changed none of 31 barriers by over 0.03 eV, and 2 more had a value in only one of the searches. Rearranged structures are only met by chance, and it met one over 0.1 eV below the usual search's lowest in 1 of those cases. In one its lowest site was 1.6 eV (20%) higher.", "In 15 random cases on flat metals, two more layers with a finer k-mesh and more vacuum changed barriers by a mean of 0.01 eV (2% of their mean size) and at most 0.03 eV, and adsorption energies by a mean of 0.04 eV (1% or less of their mean size) and at most 0.14 eV. In 1 case the larger cell gave no barrier. In one more the two cells' lowest sites were unlike structures, 2.8 eV apart.", "In 11 random cases on flat metals, a wider cell changed barriers by a mean of 0.01 eV (3% of their mean size) and at most 0.07 eV, and adsorption energies by a mean of 0.04 eV (1% of their mean size) and at most 0.11 eV. In one more the two cells' lowest sites were unlike structures, 1.1 eV apart."], "meanings": "An adsorption energy is from the clean slab and the free atom, and is negative where the atom binds. A barrier for hopping is the highest saddle on the lowest route that was found from the adatom's lowest site to a copy of it, less that site's energy. A structure counts as rearranged, and not as a site, if an atom of the slab has left its place, or if the adatom lies over 2 Å below where it would touch the slab from above (by covalent radii).", "energies_eV": {"barrier for hopping, in the easiest direction": {"r²SCAN+rVV10": 0.908, "PBEsol": 0.881, "RPBE": 0.691}, "adsorption energy": {"r²SCAN+rVV10": -5.15, "PBEsol": -5.069, "RPBE": -4.076}}, "not_found": ["The barrier for exchange with a surface atom isn't given in r²SCAN+rVV10, PBEsol and RPBE, as r²SCAN+rVV10's lowest route ends halfway, with the two atoms sharing one place, and the rest of the way may be far higher. That route's top lies 1.48, 1.63 and 1.32 eV above the site.", "The energy after an exchange from the adatom's lowest site isn't given in r²SCAN+rVV10, as that exchange was followed only halfway."], "agreement_between_methods": ["The barrier for hopping spans 0.217 eV among these 3 methods, or 26% of their mean size.", "The adsorption energy spans 1.074 eV among these 3 methods, or 23% of their mean size.", "They agree on the sign of each energy that more than one of them gives."], "rates_per_second": {"about": "At 25, 100, 250 and 400 °C, for crossing one copy of that saddle from the site that its barrier counts from, by transition-state theory with no tunnelling or recrossing. Every method takes r²SCAN+rVV10's prefactors, which treat the adatom alone, on a held slab, as a quantum harmonic oscillator. The prefactors haven't been checked against measurements, and an error of 0.1 eV in a barrier changes a rate 49-fold at 25 °C and 5.6-fold at 400 °C.", "hopping, in the easiest direction": {"prefactor": "6.8e12, 6.8e12, 6.7e12, 6.6e12 (from vibrations of 4.6, 4.6 and 5.7 THz at the site, and 3.4 and 5.3 THz across the saddle)", "r²SCAN+rVV10": "3.1e-3, 3.7e0, 1.2e4, 1.1e6", "PBEsol": "8.8e-3, 8.5e0, 2.2e4, 1.7e6", "RPBE": "1.4e1, 3.1e3, 1.5e6, 4.5e7", "fastest_over_slowest": "4.7e3, 8.5e2, 1.2e2, 42"}}, "routes_in_r²SCAN+rVV10": {"barrier for hopping, in the easiest direction": "Routes of this height span the whole plane. On the corrected potential one of them has 1 move, of 2.7 Å, and advances by (0.0, 2.7) Å."}, "sites_and_saddles_in_r²SCAN+rVV10": {"lowest site": {"place": "a fourfold hollow", "nearest_neighbours_A": "4 Ir at 2.51", "height_over_the_clean_slab's_outermost_atom_A": 1.6, "most_displaced_atom_of_the_slab": "Ir, by 0.06 Å", "adatom's_Bader_charge_e": 0.54, "adatom's_Hirshfeld_moment_muB": 0.0, "change_in_the_work_function_eV": -0.29, "atoms_around_the_adatom_A": "Ga 0.00 0.00 0.00; Ir 1.39 1.39 -1.57; Ir 1.39 -1.39 -1.57; Ir -1.39 -1.39 -1.57; Ir -1.39 1.39 -1.57; Ir 0.00 0.00 -3.38"}, "saddle of the hop": {"energy_over_the_lowest_site_eV": 0.908, "place": "a bridge", "nearest_neighbours_A": "2 Ir at 2.46", "height_over_the_clean_slab's_outermost_atom_A": 2.06, "most_displaced_atom_of_the_slab": "Ir, by 0.03 Å", "adatom's_Bader_charge_e": 0.51, "adatom's_Hirshfeld_moment_muB": 0.0, "change_in_the_work_function_eV": -0.34, "adatom's_rough_share_of_the_motion_along_the_path": 0.99, "atoms_around_the_adatom_A": "Ga 0.00 0.00 0.00; Ir 1.38 0.00 -2.04; Ir -1.38 0.00 -2.04; Ir 1.36 2.72 -2.05; Ir -1.36 2.72 -2.05; Ir -1.36 -2.72 -2.05; Ir 1.36 -2.72 -2.05; Ir 0.00 1.36 -3.86; Ir 0.00 -1.36 -3.86"}, "saddle of the exchange, whose barrier isn't given": {"energy_over_the_lowest_site_eV": 1.484, "nearest_neighbours_A": "2 Ir at 2.44, 1 Ir at 2.46, 1 Ir at 2.66", "height_over_the_clean_slab's_outermost_atom_A": 1.34, "most_displaced_atom_of_the_slab": "Ir, by 1.45 Å, with its neighbours 2 Ir at 2.42, 1 Ga at 2.46 Å", "adatom's_Bader_charge_e": 0.54, "adatom's_Hirshfeld_moment_muB": 0.01, "cell's_moment_muB": 0.83, "change_in_the_work_function_eV": -0.23, "adatom's_rough_share_of_the_motion_along_the_path": 0.16, "atoms_around_the_adatom_A": "Ga 0.00 0.00 0.00; Ir 1.72 -1.12 -1.31; Ir -1.12 1.72 -1.31; Ir -1.73 -1.73 -0.25; Ir 1.64 1.64 -1.30; Ir 0.28 0.28 -3.10; Ir 0.31 -2.41 -3.14; Ir -2.41 0.31 -3.14; Ir -3.79 -1.03 -1.32; Ir -1.03 -3.79 -1.32"}, "halfway structure of the exchange": {"energy_over_the_lowest_site_eV": 1.317, "nearest_neighbours_A": "1 Ir at 2.43, 2 Ir at 2.47", "height_over_the_clean_slab's_outermost_atom_A": 0.98, "most_displaced_atom_of_the_slab": "Ir, by 2.13 Å, with its neighbours 2 Ir at 2.42, 1 Ga at 2.43, 1 Ir at 2.78 Å", "adatom's_Bader_charge_e": 0.69, "adatom's_Hirshfeld_moment_muB": 0.01, "cell's_moment_muB": 0.8, "change_in_the_work_function_eV": -0.29, "atoms_around_the_adatom_A": "Ga 0.00 0.00 0.00; Ir -1.68 -1.68 0.52; Ir -0.63 2.18 -0.97; Ir 2.18 -0.63 -0.97; Ir 0.73 0.73 -2.75; Ir 2.10 2.10 -0.97; Ir -1.95 0.73 -2.76; Ir 0.73 -1.95 -2.76; Ir -3.29 -0.62 -0.95; Ir -0.62 -3.29 -0.95; Ir -1.96 -1.96 -2.82; Ir -3.32 2.11 -0.99; Ir 2.11 -3.32 -0.99"}}, "clean_surface": {"work_function_eV": {"r²SCAN+rVV10": 5.73, "PBEsol": 5.68, "RPBE": 5.4}, "top_layer's_d_band_centre_from_the_Fermi_level_eV": {"r²SCAN+rVV10": {"Ir": -2.19}}}, "free_atom": {"moment_muB": {"r²SCAN+rVV10": 1.0, "PBEsol": 1.0, "RPBE": 1.0}}, "run_times": ["r²SCAN+rVV10 relaxation of a bulk metal in the DFT code (1 atoms): 12 s on 8 vCPUs (AMD EPYC).", "r²SCAN+rVV10 relaxation of a clean slab (80 atoms): 676 s on 16 vCPUs (AMD EPYC).", "search for sites and paths on the learned potential PET-MAD-S v1.6.0 (81 atoms): 103 s on 8 vCPUs (Intel Xeon).", "r²SCAN+rVV10 single points that steer the search in the DFT code, 2 runs (81 atoms): 12 to 22 s each on one H100.", "search for sites and paths on the learned potential PET-OMAD-S v1.0.0, corrected to the DFT points so far, 2 runs (81 atoms): 186 to 462 s each on 8 vCPUs (AMD EPYC).", "r²SCAN+rVV10 points that settle a minimum, and its search for lower states, in the DFT code, 2 runs (81 atoms): 68 to 92 s each on one H100.", "r²SCAN+rVV10 points that settle a saddle, and its search for lower states, in the DFT code, 2 runs (81 atoms): 55 to 109 s each on one H100.", "r²SCAN+rVV10 single point of a clean slab, with the search for lower states, in the DFT code (80 atoms): 773 s on 16 vCPUs (AMD EPYC).", "r²SCAN+rVV10 states of a free atom in the DFT code (1 atoms): 394 s on 8 vCPUs (Intel Xeon).", "r²SCAN+rVV10 single points for the adatom's vibrations in the DFT code, 2 runs (81 atoms): 24 to 25 s each on one H100.", "PBEsol relaxation of a bulk metal in the DFT code (1 atoms): 8 s on 8 vCPUs (AMD EPYC).", "PBEsol relaxation of a clean slab, 2 runs (80 atoms): 42 to 250 s each on 16 vCPUs (AMD EPYC).", "PBEsol single point of a clean slab, with the search for lower states, in the DFT code (80 atoms): 277 s on 16 vCPUs (AMD EPYC).", "PBEsol states of a free atom in the DFT code (1 atoms): 41 s on 8 vCPUs (AMD EPYC).", "PBEsol points that settle a minimum, and its search for lower states, in the DFT code (81 atoms): 28 s on one H100.", "PBEsol points that settle a saddle, and its search for lower states, in the DFT code, 2 runs (81 atoms): 30 to 52 s each on one H100.", "RPBE relaxation of a bulk metal in the DFT code (1 atoms): 9 s on 8 vCPUs (AMD EPYC).", "RPBE relaxation of a clean slab, 2 runs (80 atoms): 30 to 284 s each on 16 vCPUs (AMD EPYC).", "RPBE single point of a clean slab, with the search for lower states, in the DFT code (80 atoms): 300 s on 16 vCPUs (AMD EPYC).", "RPBE states of a free atom in the DFT code (1 atoms): 42 s on 8 vCPUs (AMD EPYC).", "RPBE points that settle a minimum, and its search for lower states, in the DFT code (81 atoms): 30 s on one H100.", "RPBE points that settle a saddle, and its search for lower states, in the DFT code, 2 runs (81 atoms): 29 to 33 s each on one H100."]}